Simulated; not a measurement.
{"formula": "TlCoIrCl6", "space_group": "C2", "property": "Bader charges", "method": {"name": "r²SCAN+U+rVV10 (U = 2.3 eV on Co), with Bader's analysis of the density", "program": "our DFT code", "known_error": "In our tests on over 100 crystals, our DFT code's and VASP's mean charges of an element differed by 0.01 e in the median, and by about 0.3 e at most, in perchlorates, where our DFT code's match a calculation with all the electrons."}, "notes": ["A Bader charge is not an oxidation state: in a salt it's usually smaller, and in an alloy it also counts how the atoms share the space.", "Our own script averages the atoms' charges, and gives any maximum of the density on a bond between two like atoms of a non-metal or metalloid to those atoms.", "The values leave out spin–orbit coupling.", "The remaining notes are on the crystal's structure and ground state.", "The crystal's structure is within 0.1 Å of space group P312.", "In our tests on five chlorides and bromides, the gap in r²SCAN with a U was up to 1.5 eV too narrow.", "With spin–orbit coupling a gap in r²SCAN+U+rVV10 is usually too narrow, so it needn't be nearer the real one than the gap without.", "r²SCAN+U+rVV10 can choose the wrong magnetic order, or give one to a crystal that really has none.", "With a U, an order of the d orbitals can distort a crystal far more than it really does."], "caution": "The crystal's structure or ground state is in some doubt; see the notes after the results.", "structure": {"cell": {"a": 6.168, "b": 10.753, "c": 7.103, "beta": 90.06}, "sites": [["Tl", "2a", 0, 0, 0], ["Co", "2b", 0, 0.6669, 0.5], ["Ir", "2b", 0, 0.3337, 0.5], ["Cl", "4c", 0.1347, 0.4944, 0.6912], ["Cl", "4c", 0.1708, 0.1837, 0.6904], ["Cl", "4c", 0.1879, 0.8227, 0.689]], "relaxed_in": "r²SCAN+U+rVV10 (U = 2.3 eV on Co)", "starting_structure": "a calculated one from the Alexandria database"}, "values": {"mean_charges_e": {"Tl": 0.79, "Co": 1.27, "Ir": 1.06, "Cl": -0.52}, "mean_basin_volumes_Å3": {"Tl": 33.2, "Co": 10.6, "Ir": 14.8, "Cl": 27.7}}, "ground_state": {"method": "r²SCAN+U+rVV10", "program": "our DFT code", "energy_above_hull_meV_per_atom": 38, "magnetic_order": "antiferromagnetic", "kind_of_order_is_decided_in_this_method": false}, "notes_on_the_results": {"notes": ["The basins leave out 5% of the cell, where the density is under 0.001 electrons per bohr³.", "The remaining notes are on the crystal's structure and ground state.", "The crystal's relaxation began in space group P312 with 9 atoms in the primitive cell, and didn't keep that symmetry.", "The magnetic order is undecided, since the lowest states are too close to rank with confidence."]}, "run_times": {"this_property": ["Our DFT code, r²SCAN+U+rVV10 single point with Bader charges (18 atoms, 90 k-points, spin-polarised): 2.8 min on 16 vCPUs (Intel Xeon)."]}}